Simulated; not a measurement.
{"formula": "Ca3N2", "space_group": "R-3c", "property": "dielectric response", "method": {"name": "r²SCAN perturbation theory, at 0 K", "program": "dft", "known_error": "In our tests against measurements, in r²SCAN, electronic permittivities of main-group and closed-shell compounds were typically 4% too high (65 crystals), and static ones under 20 were 4% off (85, mostly measured at room temperature)."}, "notes": ["In our tests on crystals that have gaps under 1.5 eV and no Pb or Bi, the electronic permittivity was up to 40% off.", "The indices and the reflectance, at normal incidence, hold well below the gap and above the vibrations, and the polarisability is by Clausius and Mossotti's relation. A single permittivity is a mean over directions, and the single index and the reflectance follow from the mean electronic permittivity. The principal indices are listed lowest first, and the birefringence is their spread.", "Tensors have x along a and y in the plane of a and b, and a Born tensor is that of the atom at its site's listed position, with a row for each direction of the field.", "The listed frequencies are harmonic, at Γ and transverse, with each degenerate set given once. Stability away from Γ wasn't calculated.", "The remaining notes are on the crystal's structure and ground state.", "A real form can lie above another if it is made at high pressure or temperature. DFT can also misrank two forms, as r²SCAN puts rutile above anatase, and hcp Co above bcc.", "The gap in r²SCAN is typically 20 to 30% too narrow, by our tests."], "caution": "Some of these results are doubtful; see the notes after them.", "values": {"static_permittivity": 15.5, "electronic_permittivity": 6.0, "ionic_permittivity": 9.48, "refractive_index": 2.45, "principal_refractive_indices": [2.363, 2.363, 2.617], "birefringence": 0.254, "reflectance_below_the_gap": 0.177, "electronic_polarisability_Å3_per_formula_unit": 13.5, "static_permittivity_tensor": [[13.1, 0, 0], [0, 13.1, 0], [0, 0, 20.2]], "electronic_permittivity_tensor": [[5.58, 0, 0], [0, 5.58, 0], [0, 0, 6.85]], "born_charges_e": [{"site": "Ca", "mean": 2.05, "tensor": [[2.09, 0, 0], [0, 1.9, -0.3], [0, -0.15, 2.16]]}, {"site": "N", "mean": -3.07, "tensor": [[-2.99, -0.22, 0], [0.22, -2.99, 0], [0, 0, -3.25]]}], "infrared_active_frequencies_cm-1": [175, 178, 265, 294, 327, 370], "permittivity_that_each_adds": [0.86, 0.07, 0.01, 3.59, 3.58, 1.36], "other_optical_frequencies_cm-1": [148, 186, 214, 258, 275, 285, 291, 340, 340, 368, 434, 441], "highest_polar_longitudinal_frequency_cm-1": 522}, "structure": {"cell": {"a": 6.162, "c": 16.507}, "sites": [["Ca", "18e", 0.2991, 0, 0.25], ["N", "12c", 0, 0, 0.1461]], "relaxed_in": "r²SCAN", "starting_structure": "a calculated one from the Materials Project"}, "ground_state": {"method": "r²SCAN", "program": "dft", "energy_above_hull_meV_per_atom": 17, "magnetic_order": "none"}, "notes_on_the_results": {"notes": ["The k-mesh may be coarse for the vibrations. It wasn't refined further, since a small error in their forces would change the static permittivity by under 4%.", "The least direct gap is only 1.39 eV in r²SCAN, whose gaps are usually too narrow, so the electronic permittivity and the figures that grow with it may be too large. In our tests r²SCAN's ε∞ was 7% above measurement in GaAs, but 29% in Cu₂O, whose band edge has d states.", "Of the 9.48 that the ions add to the mean permittivity, 3.59 comes from the vibration at 294 cm⁻¹ (kinetic energy 73% N and 27% Ca), 3.58 from that at 327 cm⁻¹ (88% N and 12% Ca) and 1.36 from that at 370 cm⁻¹ (90% N and 10% Ca). The lowest vibration that adds 0.1 or more is at 175 cm⁻¹ (92% Ca), and adds 0.86. The polar vibrations' mean frequency, weighted by what each adds and taken over inverse squares, is 287 cm⁻¹.", "The lowest optical vibration's kinetic energy is 100% Ca, and the highest one's 99% N.", "The structure's symmetry forbids piezoelectricity.", "The remaining notes are on the crystal's structure and ground state.", "The crystal lies 17 meV per atom above another structure of this formula, one from the Materials Project in space group Ia-3."]}, "run_times": {"this_property": ["r²SCAN DFPT Γ-point phonons, permittivity and Born charges with their ground state (10 atoms, 5×5×5 k-mesh, further k-points of its own for the field's response): 27 s on 16 vCPUs (AMD EPYC)."]}}